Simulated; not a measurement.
{"formula": "Zn2NpO2(PO4)2", "space_group": "C2/m", "property": "refractive index and optical absorption", "method": {"name": "r²SCAN by independent particles, moved to HSE06's gap, without excitons, local fields, phonons or spin–orbit coupling", "program": "dft", "known_error": "We have no test on magnets, and in our tests on 54 other crystals with direct gaps over 1.2 eV, it missed the refractive index measured below the gap by 3% on average."}, "notes": ["Spin–orbit coupling, which is left out, splits a partly filled f shell, and may change the gap and this spectrum markedly.", "The onsets share the error of HSE06's gap. We have no test on such magnets, and in our tests on four magnetic dioxides of actinides HSE06 missed the measured gap by 0.3 eV on average.", "Coordinates of k are in the reciprocal axes of the conventional cell.", "The remaining notes are on the crystal's structure and ground state.", "A partly filled 5f shell has several states in r²SCAN, and a calculation can end in one that is up to 0.1 eV per atom above the lowest, with another gap and another ranking of the magnetic orders.", "The ground state's moments on neptunium are the spins alone, without the orbital moments that spin–orbit coupling brings. The real moments on neptunium, and their order, may be quite different, or they may vanish.", "r²SCAN puts the filled 5f levels of neptunium too high and the empty ones too low, so the real gap may be much wider than r²SCAN's, as it was by 1.5 to 2 eV in our tests of three dioxides.", "With spin–orbit coupling a gap in r²SCAN is usually too narrow, so it needn't be nearer the real one than the gap without.", "r²SCAN can choose the wrong magnetic order, or give one to a crystal that really has none."], "caution": "Some of these results are doubtful; see the notes after them.", "structure": {"cell": {"a": 13.918, "b": 5.69, "c": 5.13, "beta": 110.52}, "sites": [["Zn", "4e", 0.25, 0.25, 0], ["Np", "2a", 0, 0, 0], ["P", "4i", 0.3656, 0, 0.6136], ["O", "4i", 0.1187, 0, 0.9166], ["O", "4i", 0.2863, 0, 0.7616], ["O", "4i", 0.3116, 0, 0.2959], ["O", "8j", 0.0673, 0.2792, 0.304]], "relaxed_in": "r²SCAN", "starting_structure": "a guess, made by putting other elements into another crystal's structure, and relaxing or resizing it with learned potentials"}, "values": {"refractive_index_at_long_wavelengths": 1.83, "electronic_permittivity": 3.35, "refractive_index_at_589_nm": 1.87, "refractive_index_at_589_nm_by_polarisation": {"nearly perpendicular to the ab plane": 1.8, "along b": 1.91, "at 9° from a": 1.91}, "birefringence_at_long_wavelengths": 0.112, "birefringence_at_589_nm": 0.112, "abbe_number": 26, "onset_of_direct_absorption_at_1_per_μm_eV": 3.84, "onset_above_band_gap_eV": 0.57, "onset_of_direct_absorption_at_10_per_μm_eV": 4.25, "direct_absorption_at_589_nm_per_μm": 0, "efficiency_of_an_ideal_solar_cell_0.5_μm_thick_by_direct_absorption_percent": 0.2}, "ground_state": {"method": "r²SCAN", "program": "dft", "energy_above_hull_meV_per_atom": 0, "magnetic_order": "ferromagnetic", "kind_of_order_is_decided_in_this_method": false}, "notes_on_the_results": {"notes": ["Every transition is moved up by 1.81 eV, which makes the least direct gap 3.44 eV, as in HSE06. The band gap in HSE06 is 3.27 eV, and without phonons nothing is absorbed between the two.", "The transition across r²SCAN's least direct gap, at the zone-boundary point k = (0.5, 0.5, 0), is forbidden or nearly so: its Kane energy 2|p|²/m is under 0.01 eV. No transition at that point up to 3.0 eV higher has a mean Kane energy of 1 eV.", "Direct absorption that is under 1 per μm, but can still matter in a thick piece, begins at the least direct gap of 3.44 eV.", "Some polarisation reaches 1 per μm at 3.82 eV, and at 4.34 eV all of them do, a spread of 0.52 eV. The first polarisation lies along b and the last at 25° from a, 90° apart.", "Up to 10 eV, the mean ε₂, smoothed by 0.1 eV, has peaks of 1.8 at 4.5 eV and 1.5 at 7.0 eV.", "The shift exceeds the gap that it corrects, so the strength of the absorption near the edge is uncertain. Where that absorption is strong, the index is uncertain too, even at long wavelengths. In a magnet one shift for all transitions is crude, and those within an ion's own shell, which colour many such crystals, are missing. Local fields, which are strong in a molecule or a molecular ion, would lower the index most along its bonds, and can halve the birefringence. With Np, spin–orbit coupling could lower the edge by anything from almost nothing to about 1.2 eV, and no value from this spectrum is corrected for that. If p, d or f levels of Np form a band edge, spin–orbit coupling mixes them, which can brighten a weak or forbidden transition, though not one that parity forbids, and can shrink the spread between polarisations. r²SCAN misplaces the f levels of Np, so the transitions from or to them are unreliable.", "The remaining notes are on the crystal's structure and ground state.", "The crystal's relaxation began in space group C2 with 15 atoms in the primitive cell, and ended within 0.03 Å of the higher symmetry of space group C2/m.", "The magnetic order is undecided, since the lowest states are too close to rank with confidence.", "The gap depends on the order: in r²SCAN and on the same k-points, another state, with opposed spins and no net moment, has a gap that is 0.13 eV wider."]}, "run_times": {"this_property": ["HSE06 single point with band energies, 2 runs (15 atoms, 48 k-points, bands at 3 k-points, spin-polarised): 3.2 to 3.7 min each on 16 vCPUs (AMD EPYC).", "PBEsol+U single point, 2 runs (15 atoms, 15 k-points, spin-polarised): 11 to 23 s each on 4 vCPUs.", "PBEsol+U search for the lowest filling of the orbitals (15 atoms, 15 k-points, spin-polarised, light settings): 24 s on 4 vCPUs (AMD EPYC).", "r²SCAN single point with independent-particle optics, 2 runs (15 atoms, 224 k-points, spin-polarised): 53 s (1 k-point for the optics, 34 empty bands) and 4.8 min (55 empty bands, k·p interpolation between the k-points) on 16 vCPUs (AMD EPYC).", "Together these used 3.4 vCPU-hours."]}}